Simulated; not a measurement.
{"formula": "CsGd(NH2)4", "space_group": "Cc", "property": "Mössbauer parameters", "of": {"nucleus": "155Gd"}, "method": {"name": "r²SCAN", "program": "dft", "known_error": "In our tests its isomer shifts missed 17 measured ones by 0.02 mm/s on average, of a range of 0.7."}, "notes": ["The parameters are for atoms at rest. Velocities are for the γ ray of 86.5 keV. The coupling is eQVzz, for the ground level's tabulated quadrupole moment Q of +1270 mb (Stone, IAEA, INDC(NDS)-0833, 2021).", "The isomer shift is against a source in SmPd₃, from the density at the nucleus by a straight line that is fitted to the measured shifts of 17 sites. Thirteen of those sites are in closely related silicides, and none is in an oxide. In our tests on three metals, Vzz was 0.4 to 1.6 times the measured one.", "Spin–orbit coupling is left out, which can move the gradients at and beside Gd. In our tests it moved some heavy elements' by next to nothing, and Bi's in Bi₂Se₃ by over half.", "The gradients are those of the magnetic state, whose order, uneven filling of the orbitals or slight distortion can give a site a gradient or an asymmetry that the structure's symmetry forbids.", "Where the asymmetry is near 1, the signs and Vzz's axis say little.", "The remaining notes are on the crystal's structure and ground state.", "The gap in r²SCAN is typically 20 to 30% too narrow, by our tests.", "r²SCAN can choose the wrong magnetic order, or give one to a crystal that really has none."], "structure": {"cell": {"a": 7.285, "b": 18.027, "c": 5.877, "beta": 112.59}, "sites": [["Cs", "4a", 0, 0.1918, 0], ["Gd", "4a", -0.0117, 0.4342, 1.0014], ["N", "4a", 0.2115, 0.3469, 0.9339], ["N", "4a", 0.1839, 0.4585, 0.4331], ["N", "4a", 0.29, 0.0408, 0.071], ["N", "4a", 0.2915, 0.1586, 0.5885], ["H", "4a", 0.1809, 0.3135, 0.784], ["H", "4a", 0.1531, 0.0173, 1.0233], ["H", "4a", 0.1438, 0.1594, 0.5559], ["H", "4a", 0.1854, 0.4246, 0.573], ["H", "4a", 0.2813, 0.0726, 0.9234], ["H", "4a", 0.3378, 0.374, 0.9455], ["H", "4a", 0.3257, 0.4776, 0.4851], ["H", "4a", 0.3566, 0.181, 0.7608]], "relaxed_in": "r²SCAN", "starting_structure": "a guess, made by putting other elements into another crystal's structure, and relaxing or resizing it with learned potentials"}, "values": {"sites": {"Gd": {"isomer_shift_mm_per_s": 0.41, "quadrupole_coupling_mm_per_s": -1.95, "Vzz_1e21_V_per_m2": -4.42, "asymmetry": 0.92, "Vzz_axis": "at 59° to its shortest bond (to N)"}}}, "ground_state": {"method": "r²SCAN", "program": "dft", "energy_above_hull_meV_per_atom": 0, "magnetic_order": "antiferromagnetic"}, "notes_on_the_results": {"notes": ["No hyperfine field is given, since in our tests at Eu and Gd its contact part was 3 to 8 times the whole measured field."]}, "run_times": {"this_property": ["r²SCAN single point with electric field gradients (28 atoms, 120 k-points, spin-polarised): 2.3 min on 16 vCPUs (Intel Xeon)."]}}